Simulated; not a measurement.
{"formula": "Rb3Ho(AsO4)2", "space_group": "P-3m1", "property": "refractive index and optical absorption", "method": {"name": "r²SCAN by independent particles, moved to HSE06's gap, without excitons, local fields, phonons or spin–orbit coupling", "program": "our DFT code", "known_error": "We have no test with 4f electrons held in the core, and in our tests on 54 other crystals with direct gaps over 1.2 eV, it missed the refractive index measured below the gap by 3% on average."}, "notes": ["The 4f electrons of Ho are held in the core, so every transition from or to them is missing, and the real crystal can absorb light below these onsets.", "The remaining notes are on the crystal's structure and ground state.", "Ho is calculated as trivalent, with its 4f electrons held in the core, so their moment and levels are left out. Its PAW file is pslibrary's, regenerated with an added f projector that was set by agreement with VASP.", "The gap in r²SCAN is usually too narrow, but the 4f levels that are left out, above all Pr's and Tb's, can really lie inside a wide gap, and make the real one narrower still."], "structure": {"cell": {"a": 5.904, "c": 7.957}, "sites": [["Rb", "1a", 0, 0, 0], ["Rb", "2d", "1/3", "2/3", 0.2844], ["Ho", "1b", 0, 0, 0.5], ["As", "2d", "1/3", "2/3", 0.7395], ["O", "2d", "1/3", "2/3", 0.9468], ["O", "6i", 0.1779, 0.8221, 0.6619]], "relaxed_in": "r²SCAN", "starting_structure": "a calculated one from the Alexandria database"}, "values": {"refractive_index_at_long_wavelengths": 1.67, "electronic_permittivity": 2.78, "refractive_index_at_589_nm": 1.69, "refractive_index_at_589_nm_by_polarisation": {"across c": 1.68, "along c": 1.69}, "birefringence_at_long_wavelengths": 0.009, "birefringence_at_589_nm": 0.009, "abbe_number": 56, "onset_of_direct_absorption_at_1_per_μm_eV": 6.65, "onset_above_band_gap_eV": 0.92, "onset_of_direct_absorption_at_10_per_μm_eV": 6.97, "direct_absorption_at_589_nm_per_μm": 0, "efficiency_of_an_ideal_solar_cell_0.5_μm_thick_by_direct_absorption_percent": 0.0}, "ground_state": {"method": "r²SCAN", "program": "our DFT code", "energy_above_hull_meV_per_atom": 0, "magnetic_order_without_4f_moments": "none"}, "notes_on_the_results": {"notes": ["Every transition is moved up by 1.11 eV, which makes the least direct gap 5.85 eV, as in HSE06. The band gap in HSE06 is 5.72 eV, and without phonons nothing is absorbed between the two.", "The transition across r²SCAN's least direct gap, at Γ, is weak: its Kane energy 2|p|²/m is 0.36 eV, as a mean over polarisations (0.54 across c and 0.00 along c). That is summed over the 2 transitions within about 0.03 eV of the lowest. The first transition at that point whose mean Kane energy is 1 eV or more lies 0.96 eV higher.", "Direct absorption that is under 1 per μm, but can still matter in a thick piece, begins at the least direct gap of 5.85 eV.", "Some polarisation reaches 1 per μm at 6.49 eV, and at 6.79 eV all of them do, a spread of 0.29 eV. By axis, it is first reached at 6.49 eV across c and 6.79 eV along c.", "Up to 13 eV, the mean ε₂, smoothed by 0.1 eV, has peaks of 3.6 at 8.7 eV, 3.0 at 9.7 eV and 2.5 at 11.1 eV.", "The onsets share the error of HSE06's gap. In our tests on crystals other than halides to which it gave 4 to 6 eV, HSE06 missed 14 measured band gaps by 0.4 eV on average, nearly always too narrow, and 28 edges of absorption by as much, either way."]}, "run_times": {"this_property": ["Our DFT code, HSE06 single point with band energies (14 atoms, 36 k-points, bands at 3 k-points): 38 s on 16 vCPUs (Intel Xeon).", "Our DFT code, r²SCAN single point with independent-particle optics (14 atoms, 100 k-points, 112 bands, k·p interpolation between the k-points): 55 s on 4 vCPUs (Intel Xeon).", "Our DFT code, r²SCAN single point with independent-particle optics (14 atoms, 100 k-points, 1 k-point for the optics, 35 empty bands): 19 s on 4 vCPUs (Intel Xeon).", "Together these used 15 vCPU-minutes."]}}